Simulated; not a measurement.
{"formula": "InGaP2", "space_group": "P-4m2", "property": "surface energy and band edges", "of": {"face": "(1 1 2)", "termination": "P, with InGa at 0.09 Å beneath it as cut"}, "method": {"name": "r²SCAN on a slab, with HSE06 for the band edges that are marked so", "program": "dft", "known_error": "In our tests on ten faces, ionisation energies were on average 0.4 eV off in HSE06 and 0.8 in r²SCAN, and up to 1.1 and 1.7 too low (MgO), and seven faces' affinities 0.3 and 0.4 eV off on average, and up to 0.9 and 1.2; the surface energy is untested."}, "notes": ["The cut breaks 4.4 Ga–P (2.39 Å) and 4.4 In–P (2.53 Å) bonds per nm², for the two new faces together.", "The slab is bare and stoichiometric. A learned potential (PET-OMat) chose its cut and starting positions, from which r²SCAN relaxed it, with its middle held. A reconstruction may have been missed.", "The remaining notes are on the crystal's structure and ground state.", "The gap in r²SCAN is typically 20 to 30% too narrow, by our tests."], "caution": "The crystal's structure or ground state is in some doubt; see the notes after the results.", "values": {"surface_energy_J_per_m2": 0.77, "ionisation_energy_eV": 5.35, "electron_affinity_eV": 3.99, "ionisation_energy_hse06_eV": 5.57, "electron_affinity_hse06_eV": 3.81, "gap_at_face_eV": 1.36, "tensile_surface_stress_averaged_over_directions_N_per_m": 0.5, "outer_atoms_move_out_from_slab_middle_A": {"P": 0.2}}, "structure": {"cell": {"a": 4.002, "c": 5.718}, "sites": [["In", "1a", 0, 0, 0], ["Ga", "1c", 0.5, 0.5, 0.5], ["P", "2g", 0, 0.5, 0.2714]], "relaxed_in": "r²SCAN", "starting_structure": "an ordered model of a disordered alloy, made by putting other elements into a structure from the Materials Project or the Crystallography Open Database and relaxing it with the learned potential PET-OMat", "slab": {"atoms": 40, "thickness_A": 20.1, "surface_cell": {"a": 5.66, "b": 8.05, "gamma": 90.0}}}, "ground_state": {"method": "r²SCAN", "program": "dft", "energy_above_hull_meV_per_atom": 29, "magnetic_order": "none"}, "notes_on_the_results": {"notes": ["The remaining notes are on the crystal's structure and ground state.", "Another structure of this formula, one from Alexandria in space group I-42d, lies 17 meV per atom below the crystal."]}, "run_times": {"this_property": ["The learned potential PET-OMat, first guess at the structure, which DFT may not use (4 atoms): 8 s on 4 vCPUs (Intel Xeon).", "The learned potential PET-OMat, screening and relaxations of candidate slabs, 3 runs (at most 128 atoms): from 29 s (1 face) to 3.7 min (12 faces) on 16 vCPUs, summing to 4.8 min.", "r²SCAN single point, 12 runs: from 7 s (4 atoms, 120 k-points) to 59 s (24 atoms, 20 k-points, cell with vacuum) on 4 vCPUs, summing to 4.4 min.", "r²SCAN single point (40 atoms, 12 k-points, cell with vacuum): 19 s on 16 vCPUs (AMD EPYC).", "r²SCAN relaxation in a fixed cell, 6 runs (cell with vacuum): from 9 s (24 atoms, 9 k-points, 4 steps) to 22 s (40 atoms, 6 k-points, 5 steps) on 16 vCPUs (AMD EPYC), summing to 81 s.", "r²SCAN single point with band energies, 3 runs (cell with vacuum): from 21 s (24 atoms, 20 k-points, bands at 33 k-points) to 42 s (40 atoms, 12 k-points, bands at 22 k-points) on 16 vCPUs (AMD EPYC), summing to 89 s.", "r²SCAN single point with band energies, 2 runs (4 atoms, bands at 1 k-point): 5 s (72 k-points) and 6 s (245 k-points) on 4 vCPUs (AMD EPYC).", "HSE06 single point with band energies (4 atoms, 245 k-points, bands at 1 k-point): 12 s on 16 vCPUs (Intel Xeon 6975P-C).", "HSE06 single point, 3 runs (cell with vacuum): from 62 s (16 atoms, 9 k-points) to 4.2 min (28 atoms, 6 k-points) on 16 vCPUs (AMD EPYC), summing to 7.9 min.", "Together these used 4.6 vCPU-hours.", "These runs were for 3 cuts of its faces together."]}}